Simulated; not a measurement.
{"formula": "CuMnZrS4", "space_group": "Imma", "property": "magnetic ground state among collinear orders", "method": {"name": "r²SCAN", "program": "dft", "known_error": "On metals of V to Ni other than oxides and halides in our tests, it told rightly whether a magnet has a net moment or is an antiferromagnet in 82 of 96, made strong magnets' net moments 14% too large on average, and gave moments to 13 of 22 that have no magnetic order. Its competing phases and elements may have used one too. Put on one zero, their energies agreed within 0.13 meV per atom in nine of ten, but about one magnetic run in fifty ended in another state."}, "notes": ["The moments are spins alone, and a site's is that within a sphere whose radius is about 0.4 of its atom's shortest bond.", "A label such as S2 counts that element's sites, in the structure's order.", "The polarisation is averaged over about 0.1 eV.", "Moments that are too large can reverse the polarisation's sign, as they do in iron.", "Without a U, r²SCAN can turn an insulating sulfide or selenide with moments into a metal, as r²SCAN did GaV₄S₈ in our tests, though most such metals had no gap in HSE06 either.", "r²SCAN can give a metal moments that are too large, or that the real one lacks, and can choose the wrong order."], "caution": "Some of these results are doubtful; see the notes after them.", "structure": {"cell": {"a": 7.297, "b": 7.26, "c": 10.156}, "sites": [["Cu", "4e", 0, 0.25, 0.619], ["Mn", "4a", 0, 0, 0], ["Zr", "4c", 0.25, 0.25, 0.25], ["S", "8h", 0, 0.0023, 0.245], ["S", "8i", 0.2344, 0.25, 0.999]], "relaxed_in": "r²SCAN", "starting_structure": "a calculated one, made by putting other elements into a structure from the Materials Project or the Crystallography Open Database and relaxing it with the learned potential PET-OMat"}, "values": {"magnetic_order": "ferromagnetic", "kind_of_order_is_decided_in_this_method": true, "net_moment_μB_per_formula_unit": 4.0, "magnetisation_T": 0.35, "site_moments_μB": {"Cu": -0.09, "Mn": 3.87, "Zr": 0.04, "S2": -0.03}, "spin_polarisation_at_fermi_level_percent": 99, "list_of_orders": [{"order": "parallel spins", "energy_meV_per_magnetic_atom": 0}, {"order": "spins opposed in all of the Mn–Mn pairs at 3.63 Å, all at 6.25 Å and none at 7.30 Å", "energy_meV_per_magnetic_atom": 27}, {"order": "spins opposed in none of the Mn–Mn pairs at 3.63 Å, 1/4 at 6.25 Å and half at 7.30 Å", "energy_meV_per_magnetic_atom": 30}, {"order": "spins opposed in half of the Mn–Mn pairs at 3.63 Å, half at 6.25 Å and none at 7.30 Å", "energy_meV_per_magnetic_atom": 51}]}, "ground_state": {"method": "r²SCAN", "program": "dft", "energy_above_hull_meV_per_atom": 11}, "notes_on_the_results": {"notes": ["By their coarse meshes of k-points, the list's energies can be several meV off.", "This is the lowest state found from 11 collinear starts. The list's distances and energies, per Mn, are from rougher runs with fewer k-points, on the structure relaxed from parallel spins. With the two compared states relaxed and with the full k-points, the best other state lies 6.6 meV per Mn higher. The list leaves out further states, from +57 up.", "The best other state, which lay at +27 meV per Mn in the rougher runs, has relaxed into a structure that differs from the ground state's by a strain of up to 3.5% and shifts of up to 0.06 Å. A start with parallel spins that is relaxed from there reaches no clearly lower form.", "The minority spin has a gap of 0.19 eV, with the Fermi level within 0.05 eV of its upper edge."]}}